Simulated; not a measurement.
{"formula": "Ni2PuO6", "space_group": "Pnnm", "property": "plasma frequency and Fermi velocity", "method": {"name": "r²SCAN+U (U = 2.4 eV on Ni and 1 eV on Pu)", "program": "The DFT code and BoltzTraP2 26.3.1", "known_error": "In our tests on 28 metals, its plasma frequencies missed the measured ones by 13% in the median and were mostly too high, most of all in the magnets Fe and FeSn, at 1.7 and 2.6 times the measured."}, "notes": ["BoltzTraP2 interpolated the bands from 3120 irreducible k-points. The sums over the Fermi surface are at 300 K, without spin–orbit coupling. The plasma frequency is Drude's, unscreened. All electrons are taken to have one mean free path λ, which isn't calculated. Correlations that make electrons heavier are left out.", "In reality an actinide's 5f bands are much changed by spin–orbit coupling and by correlation, which are left out, so these figures are only a rough guide wherever those bands reach the Fermi level.", "These figures depend on the U, and this method can leave a real Mott insulator metallic.", "These are the figures of the magnetic order that is given, and can change much with that order.", "The remaining notes are on the crystal's structure and ground state.", "r²SCAN+U can choose the wrong magnetic order, or give one to a crystal that really has none."], "caution": "The crystal's structure or ground state is in some doubt; see the notes after the results.", "values": {"plasma_frequency_eV": 1.55, "rms_fermi_velocity_1e5_m_per_s": 1.88, "resistivity_times_mean_free_path_1e-16_ohm_m2": 41.4, "lowest_plasma_frequency_eV": 0.7, "highest_plasma_frequency_eV": 1.98, "resistivity_times_mean_free_path_along_best_axis_1e-16_ohm_m2": 27.7, "resistivity_times_mean_free_path_along_worst_axis_1e-16_ohm_m2": 174, "spin_polarisation_of_current_percent": 100}, "structure": {"cell": {"a": 4.54, "b": 5.099, "c": 8.784}, "sites": [["Ni", "4e", 0, 0, 0.1832], ["Pu", "2c", 0, 0.5, 0], ["O", "4g", 0.2143, 0.1725, 0], ["O", "8h", 0.2417, 0.6745, 0.1682]], "relaxed_in": "r²SCAN+U (U = 2.4 eV on Ni and 1 eV on Pu)", "starting_structure": "a calculated one from the Alexandria database"}, "ground_state": {"method": "r²SCAN+U", "program": "dft", "energy_above_hull_meV_per_atom": 216, "magnetic_order": "ferromagnetic"}, "notes_on_the_results": {"notes": ["The plasma frequency is 1.98 eV along b, 1.68 along a and 0.70 along c, with a root mean square of 1.55.", "The resistivity times λ is 27.7 × 10⁻¹⁶ Ω m² along b, 32.7 along a and 174 along c, with a harmonic mean of 41.4.", "The mean plasma frequency is 1.55 eV for the majority spin and 0.00 eV for the minority spin, which add in squares. In these sums the two spins have 0.29 and 0.00 states per eV and atom. With one relaxation time, the current's spin polarisation is 100%, in favour of the majority spin.", "The remaining notes are on the crystal's structure and ground state.", "The ground state's moments on plutonium are the spins alone, without the orbital moments that spin–orbit coupling brings. The real moments on plutonium, and their order, may be quite different, or they may vanish.", "The crystal comes out as a metal with its U, which suits insulators: a U favours moments, and an order of charges or orbitals that would open a gap can be missed."]}, "run_times": {"this_property": ["r²SCAN+U single point with band energies, 19 runs (18 atoms, 432 k-points, spin-polarised): from 52 s (bands at 192 k-points) to 5.2 min (bands at 396 k-points) on 16 vCPUs, summing to 50 min.", "BoltzTraP2, band interpolation and Boltzmann transport, 5 runs (18 atoms): from 4 s (7 bands, 80 irreducible k-points) to 71 s (8 bands, 3,120 irreducible k-points) on 4 vCPUs, summing to 94 s.", "Together these used 13 vCPU-hours."]}}